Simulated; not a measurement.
{"formula": "YRh2Si4", "space_group": "Pnma", "property": "electric field gradients and quadrupole couplings", "method": {"name": "r²SCAN", "program": "dft", "known_error": "In our tests on 74 crystals, 83 quadrupole couplings of various elements lay typically 10% from the measured ones, and within 25% four times in five, though small ones can be far off."}, "notes": ["The gradients are for atoms at rest. Vzz is the tensor's principal value of largest size. A site's number counts its element's sites in the structure's order."], "caution": "Some of these results are doubtful; see the notes after them.", "values": {"sites": {"Y": {"Vzz_1e21_V_per_m2": 3.68, "asymmetry": 0.1}, "Rh1": {"Vzz_1e21_V_per_m2": 2.35, "asymmetry": 0.79, "Vzz_axis": "towards a neighbouring Si"}, "Rh2": {"Vzz_1e21_V_per_m2": -2.64, "asymmetry": 0.38, "Vzz_axis": "along b"}, "Si1": {"Vzz_1e21_V_per_m2": -1.25, "asymmetry": 0.18}, "Si2": {"Vzz_1e21_V_per_m2": 3.97, "asymmetry": 0.3}, "Si3": {"Vzz_1e21_V_per_m2": 2.22, "asymmetry": 0.48}, "Si4": {"Vzz_1e21_V_per_m2": 4.15, "asymmetry": 0.36}}}, "structure": {"cell": {"a": 16.489, "b": 4.113, "c": 6.402}, "sites": [["Y", "4c", 0.1412, 0.25, 0.0029], ["Rh", "4c", 0.2119, 0.25, 0.4822], ["Rh", "4c", 0.4673, 0.25, 0.2474], ["Si", "4c", 0.0646, 0.25, 0.5387], ["Si", "4c", 0.3052, 0.25, 0.7803], ["Si", "4c", 0.3189, 0.25, 0.1842], ["Si", "4c", 0.4681, 0.25, 0.635]], "relaxed_in": "r²SCAN", "starting_structure": "a calculated one from the Alexandria database"}, "ground_state": {"method": "r²SCAN", "program": "dft", "energy_above_hull_meV_per_atom": 82, "magnetic_order": "none"}, "notes_on_the_results": {"notes": ["At Rh1, a coarser mesh of k-points changes the gradient by 16%.", "By Löwdin's projections, Rh1's d orbitals hold 8.38 electrons, and dxy + dx²−y² − (dxz + dyz)/2 − dz² is −0.02, with z along the axis of Vzz; Rh2's d orbitals hold 8.37 electrons, and dxy + dx²−y² − (dxz + dyz)/2 − dz² is +0.01, with z along the axis of Vzz. These counts move charge from anions to cations, so they compare only between sites with like neighbours, and to about 0.03 electron. A positive imbalance makes Vzz more positive, but uneven p orbitals, which aren't counted, often outweigh it.", "At Y, Si1, Si2, Si3 and Si4, a coarser mesh of k-points may change the gradient by up to a quarter, or by 0.04 × 10²¹ V/m² where it is small."]}, "run_times": {"this_property": ["r²SCAN single point with electric field gradients, 2 runs (28 atoms): 34 s (224 k-points) and 34 s (120 k-points) on 16 vCPUs (Intel Xeon).", "r²SCAN single point (28 atoms, 192 k-points): 47 s on 16 vCPUs (Intel Xeon).", "Together these used 31 vCPU-minutes."]}}